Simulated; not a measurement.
{"formula": "Fe2IrGe", "space_group": "F-43m", "property": "relaxed structure and formation energy", "method": {"name": "r²SCAN", "program": "dft", "known_error": "On magnetic metals in our tests, it missed measured formation enthalpies by 0.08 eV per atom and volumes by 2% on average. Its competing phases and elements may have used any of our builds. Put on one zero, their energies agreed within 0.13 meV per atom in nine of ten, but about one magnetic run in fifty ended in another state."}, "notes": ["A learned potential took the relaxation's first steps, and DFT finished it. No distortion of lower symmetry was looked for, except any that an order of spins or orbitals brings, so the crystal may be unstable against one.", "The values with spin–orbit coupling rest on a further run, with no atom moved and the spins started along c. All the others leave it out.", "The hull is built from a list of measured and predicted phases of these elements, in the same method. Most of those were relaxed by a learned potential and then loosely by DFT, which in a few left the potential's cell as it was.", "In our tests the cohesive energies of 22 transition metals missed by 0.4 eV per atom on average, and a compound carries its elements' errors in proportion.", "The states at the Fermi level are averaged over about 0.1 eV.", "A label such as Fe1 counts that element's sites, in the structure's order.", "The formation energy is relative to ferromagnetic bcc Fe, fcc Ir and diamond Ge.", "Our list of phases has no other structure of this formula, so none was compared.", "r²SCAN puts the magnetic metals Cr, Fe and Co too low in energy beside many of their compounds, so one that has been made can seem unstable, most of all where that element is among its competing phases. In our tests, the formation energies of CoSb, Co₂P, Zr₂Co, HfCo₂, FeGe, FeSi and Cr₃Si lay about 0.1 to 0.2 eV per atom above measured ones, but those of Pt's alloys with Cr or Fe (CrPt₃, FePt, FePt₃ and Fe₃Pt) lay about as far below.", "r²SCAN can give a metal moments that are too large, or that the real one lacks, and can choose the wrong order."], "values": {"formation_energy_eV_per_atom": -0.142, "energy_above_hull_meV_per_atom": 63, "cohesive_energy_eV_per_atom": 5.23, "band_gap_eV": 0.0, "states_at_fermi_level_per_eV_per_atom": 0.54, "unenhanced_sommerfeld_coefficient_mJ_per_K2_per_mol_of_atoms": 1.28, "density_g_per_cm3": 12.09, "volume_Å3_per_atom": 12.93, "magnetic_order": "ferromagnetic", "kind_of_order_is_decided_in_this_method": true, "net_moment_μB_per_formula_unit": 5.58, "formation_energy_with_spin_orbit_eV_per_atom": -0.135, "band_gap_with_spin_orbit_eV": 0.0, "states_at_fermi_level_with_spin_orbit_per_eV_per_atom": 0.51, "dimensions_of_bonding": 3, "is_polar": false, "nearest_neighbours_Å": {"Fe–Fe": 2.56, "Fe–Ge": 2.56, "Fe–Ir": 2.56}, "neighbours": {"Fe1": "4 Fe at 2.56 Å, 4 Ge at 2.56 Å and 6 Ir at 2.96 Å", "Fe2": "4 Ir at 2.56 Å, 4 Fe at 2.56 Å and 6 Ge at 2.96 Å", "Ir": "10 Fe (4 at 2.56 and 6 at 2.96 Å) and 4 Ge at 2.56 Å", "Ge": "10 Fe (4 at 2.56 and 6 at 2.96 Å) and 4 Ir at 2.56 Å"}, "lowest_mixture_of_other_formulas": [{"formula": "Fe13Ir3", "space_group": "P4/mmm", "share_of_atoms": 0.454, "formation_energy_eV_per_atom": -0.133, "structure_is_by_analogy": true}, {"formula": "Ir4Ge5", "space_group": "P-4c2", "share_of_atoms": 0.371, "formation_energy_eV_per_atom": -0.355, "structure_is_from": "the Materials Project"}, {"formula": "Fe3Ge", "space_group": "Pm-3m", "share_of_atoms": 0.175, "formation_energy_eV_per_atom": -0.075, "structure_is_from": "the Materials Project"}], "energy_above_that_mixture_meV_per_atom": 63}, "structure": {"cell": {"a": 5.914}, "sites": [["Fe", "4a", 0, 0, 0], ["Fe", "4c", 0.25, 0.25, 0.25], ["Ir", "4b", 0.5, 0.5, 0.5], ["Ge", "4d", 0.75, 0.75, 0.75]], "relaxed_in": "r²SCAN", "before_relaxation": {"source": "a calculated one from the Open Quantum Materials Database", "space_group": "F-43m", "cell": {"a": 5.935}, "sites": [["Fe", "4a", 0, 0, 0], ["Fe", "4c", 0.25, 0.25, 0.25], ["Ir", "4b", 0.5, 0.5, 0.5], ["Ge", "4d", 0.75, 0.75, 0.75]]}}, "run_times": {"relaxation_and_ground_state": ["The learned potential PET-OMat, first guess at the structure, which DFT may not use (4 atoms): 9 s on 4 vCPUs (AMD EPYC).", "r²SCAN single point, 9 runs: from 3 s (4 atoms, 1,024 k-points, light settings) to 33 s (8 atoms, 864 k-points, spin-polarised) on 4 vCPUs (AMD EPYC), summing to 2.0 min.", "r²SCAN single point, 6 runs (spin-polarised): from 13 s (8 atoms, 768 k-points) to 28 s (16 atoms, 432 k-points) on 16 vCPUs (AMD EPYC), summing to 1.7 min.", "r²SCAN relaxation (4 atoms, 9×9×9 k-mesh, spin-polarised, 5 steps): 9 s on 4 vCPUs (AMD EPYC).", "r²SCAN relaxation, 4 runs (spin-polarised): from 11 s (8 atoms, 392 k-points, 6 steps) to 33 s (16 atoms, 200 k-points, 5 steps) on 16 vCPUs (AMD EPYC), summing to 72 s.", "r²SCAN single point with band energies (4 atoms, 16×16×16 k-mesh, bands at 145 k-points, spin-polarised): 16 s on 4 vCPUs (AMD EPYC).", "r²SCAN single point with density of states (4 atoms, 14×14×14 k-mesh, spin-polarised): 15 s on 4 vCPUs (AMD EPYC).", "r²SCAN+SOC single point with density of states (4 atoms, 14×14×14 k-mesh): 32 s on 16 vCPUs (AMD EPYC).", "Together these used 67 vCPU-minutes."]}}